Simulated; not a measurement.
{"formula": "In3AsTe3", "space_group": "Cm", "property": "point defect", "of": {"defect": "As vacancy"}, "method": {"name": "r²SCAN+rVV10 supercell at one k-point, searched from several starting structures in PBEsol, corrected for its size, and set against HSE06's band edges", "program": "VASP 6.6.1, with our DFT code for the band edges and the permittivity, and pydefect 0.10.1 for the correction", "known_error": "This sort of defect wasn't checked systematically, but donors' levels deeper than 0.1 eV were 0.4 eV from measured ones on average, and anion vacancies' 0.6 eV; formation energies were 0.5 eV off for Schottky and Frenkel pairs, nearly all in halides, and a like calculation of neutral oxygen vacancies was 0.8 eV off."}, "notes": ["Only the nearest neighbours are listed, so longer bonds may be left out.", "The remaining notes are on the crystal's structure and ground state.", "The ground state's two gaps alone don't show whether spin–orbit coupling has inverted the bands."], "caution": "Some of these results are doubtful; see the notes after them.", "values": {"stable_charges": null, "transition_levels": null, "formation_energy_with_fermi_level_at_valence_band_top_eV": null, "formation_energy_with_fermi_level_in_mid_gap_eV": null}, "structure": {"cell": {"a": 14.467, "b": 4.343, "c": 7.574, "beta": 99.51}, "sites": [["In", "2a", 0, 0, 0], ["In", "2a", 0.2426, 0, 0.774], ["In", "2a", 0.4942, 0, 0.5207], ["As", "2a", 0.4293, 0, 0.8245], ["Te", "2a", 0.1902, 0, 0.1027], ["Te", "2a", 0.6894, 0, 0.5347], ["Te", "2a", 0.9116, 0, 0.3126]], "relaxed_in": "r²SCAN+rVV10", "starting_structure": "a calculated one, made by putting other elements into a structure from the Materials Project or the Crystallography Open Database and relaxing it with the learned potential PET-OMat"}, "ground_state": {"method": "r²SCAN+rVV10", "program": "our DFT code", "energy_above_hull_meV_per_atom": 9, "magnetic_order": "none"}, "notes_on_the_results": {"notes": ["Charges from +1 to −3 were calculated, in a supercell of 56 atoms whose images lie 11.5 Å apart. There, at one mean-value k-point, away from Γ, VASP relaxed 20 defect structures with PBEsol, and then, with r²SCAN+rVV10, the best at each charge that the defect held. A relaxation stops, often at its first step in the second functional, once it is predicted to gain under 4 meV more in the first or 8 meV in the second, and that gain is counted. One that runs out of steps may have up to 50 meV left. The size correction (after Kumagai and Oba) uses a static permittivity of 11.9 to 15.0 by axis, from our DFT code's perturbation theory with r²SCAN. That functional gives this crystal a direct gap of only 0.13 eV, so the permittivity is a rough one, from a coarse k-mesh that avoids the points of high symmetry.", "The band edges are HSE06's, by our DFT code, 0.5 eV apart. Aligned by the mean electrostatic potential, HSE06's valence-band top lies 0.22 eV below r²SCAN+rVV10's, and its conduction-band bottom 0.14 eV above r²SCAN+rVV10's, whose gap is 0.09 eV with the supercell's settings. These values leave out spin–orbit coupling, which narrows the ground state's gap by 0.05 eV. Unless it is said below, a deep level stays put while those edges move, so its depth changes by that edge's shift.", "The defect's levels aren't settled, since at a charge of +1 the whole cell rearranged. Started from the same rearrangement, the perfect supercell gains nothing that matters in PBEsol, so the rearrangement is the defect's own, and reaches too far for this cell.", "The study goes on without counting those runs of the defect, so none of the numbers below is settled. As the Fermi level rises through the gap, the defect's charge goes from 0 to −1. (0/−1) is shallow: no deeper state of its hole was found, and a hydrogen-like model with a calculated band mass of 0.3 free-electron masses binds it by roughly 0.024 eV.", "At a charge of −1, one Te atom nearby moves 1.0 Å towards the site, and then has 2 In at 2.76 to 2.80 Å, while one other Te atom moves 0.6 Å towards the site.", "Formation energy, not settled: 1.91 eV with the Fermi level in mid-gap (2.11 eV at the valence-band top and 1.68 eV at the conduction-band bottom), under the conditions of growth that favour the defect most, with a chemical potential, counted from the element at 0 K, of −0.09 eV for As, in equilibrium with solid InAs from the Materials Project, solid In₂Te₃ from our own calculations and solid In₇Te₁₀ from the Materials Project. Under the conditions that favour it least, it costs 0.09 eV more. These energies put the crystal 9 meV per atom above its competing phases of other formulas, which is within the functional's error, so it is taken as level with them, which narrows the chemical potentials' range or fixes them.", "At a charge of +1 at least one starting structure didn't settle, or rearranged the whole cell, and is left out.", "These further numbers aren't settled. Another state at a charge of +1 isn't counted, since the whole cell rearranged. If it is counted, then by r²SCAN+rVV10's own states, at +1, 0, −1, −2 and −3, (+1/−1) lies 0.22 eV below the conduction-band bottom. The formation energy in mid-gap is then 1.90 eV, under the conditions of growth that favour the defect most.", "The remaining notes are on the crystal's structure and ground state.", "In r²SCAN+rVV10, a gap as narrow as this crystal's is often half the real one, or less."]}, "run_times": {"this_property": ["Our DFT code, r²SCAN single point, 2 runs (7 atoms): 5 s (48 k-points) and 30 s (160 k-points) on 4 vCPUs.", "Our DFT code, r²SCAN single point with band energies, 4 runs (7 atoms): from 11 s (96 k-points, bands at 5 k-points) to 34 s (96 k-points, bands at 141 k-points) on 4 vCPUs, summing to 91 s.", "Our DFT code, HSE06 single point (7 atoms, 72 k-points): 97 s on 16 vCPUs (AMD EPYC).", "Our DFT code, HSE06 single point with band energies (7 atoms, 72 k-points, bands at 5 k-points): 97 s on 16 vCPUs (AMD EPYC).", "Our DFT code, r²SCAN DFPT permittivity and Born charges with their ground state (7 atoms, 36 k-points): 9.1 min on 4 vCPUs (Intel Xeon Platinum 8259CL).", "Our DFT code, r²SCAN DFPT Γ-point phonons with their ground state (7 atoms, 36 k-points): 26 min on 4 vCPUs (Intel Xeon 6975P-C).", "pydefect, finite-size charge corrections, 21 runs: 2 to 3 s each on 4 vCPUs, summing to 47 s.", "Its runs, timed or not, include those on the perfect crystal, and any on an element, but not those behind its hull of competing phases."]}}